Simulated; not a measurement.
{"formula": "RbYbS2", "space_group": "R-3m", "property": "optical response and colour of a metal", "method": {"name": "r²SCAN+rVV10", "program": "dft", "known_error": "In our tests on 21 metals, its reflectance near 633 nm missed the measured one by 4 percentage points in the median, but by 19 to 28 in copper, TiN and AuAl₂, and in an earlier test by 38 in VN."}, "notes": ["The spectrum is that of independent particles, without local fields or spin–orbit coupling. The free electrons' damping isn't calculated, but taken as 0.1 eV. The transitions between bands are smeared by 0.1 eV, and their lifetimes, which would smooth peaks and dips, are left out.", "A reflectance is a flat surface's at normal incidence, and the colour is that of its mirror reflection in daylight. They and ε are means over polarisations. The film is free-standing and has that mean ε, and the sunlight is AM1.5G. The sphere is far smaller than the wavelength, and a value for a range is a mean over photon energy. The dip is the lowest clear local minimum from 390 to 750 nm, and its place is only rough.", "These are the figures of the magnetic order that is given, and can change much with that order. The plasma energy and colour can be far off if the moments are false. Correlation, which makes the electrons of a narrow f band heavier, is left out, so the real plasma energies are probably lower. r²SCAN+rVV10 misplaces the f levels of Yb, so the transitions from or to them are unreliable.", "The lowest plasmon is taken as the first energy at which ε₁ rises through zero with an ε₂ under 2, or under 5 if that zero is sharp. The strongest peak of energy loss can lie far higher. Over 8 eV ε₁ often grazes zero, so the plasmon can be many eV wide, and another zero could have counted. Its energy hasn't been tested against measurement.", "The remaining notes are on the crystal's structure and ground state.", "r²SCAN binds trivalent Yb too weakly, by about 0.6 eV for each Yb atom beyond its usual error, and divalent YbCl₂ by 0.4, in our tests against measurement. It also puts Yb's filled 4f levels too high, which narrows the gap of a compound of divalent Yb or closes it.", "r²SCAN+rVV10 can give a metal moments that are too large, or that the real one lacks, and can choose the wrong order."], "caution": "The crystal's structure or ground state is in some doubt; see the notes after the results.", "structure": {"cell": {"a": 4.018, "c": 22.567}, "sites": [["Rb", "3a", 0, 0, 0], ["Yb", "3b", 0, 0, 0.5], ["S", "6c", 0, 0, 0.2298]], "relaxed_in": "r²SCAN+rVV10", "starting_structure": "a measured one from the Crystallography Open Database"}, "values": {"unscreened_plasma_energy_of_free_electrons_eV": 0.66, "polarisation_of_plasmon_and_onset": "across c", "lowest_plasmon_eV": 11.91, "interband_onset_eV": null, "reflectance_percent": {"450 nm": 18, "550 nm": 13, "633 nm": 12, "650 nm": 12}, "permittivity_at_633_nm": {"ε1": 3.9, "ε2": 1.0}, "dip_in_reflectance": {"wavelength_nm": 620, "reflectance_percent": 12}, "interband_ε2": {"0.5 eV": 0.83, "0.75 eV": 4.3, "1 eV": 2.6, "1.25 eV": 1.4, "1.5 eV": 1.0, "2 eV": 0.84, "3 eV": 1.7, "5 eV": 3.6}, "colour_CIELAB": {"L*": 43, "a*": 2, "b*": -10, "C*": 10}, "sunlight_absorbed_by_an_opaque_piece_percent": 84, "daylight_through_a_10_nm_film_percent": 91, "width_of_hyperbolic_range_eV": null, "absorption_of_a_small_sphere_in_water_um2_per_um3": {"400 to 700 nm": 2.7, "700 to 1350 nm": 3.7}, "mean_interband_ε2_from_800_to_2500_nm": 2.2}, "ground_state": {"method": "r²SCAN+rVV10", "program": "dft", "energy_above_hull_meV_per_atom": 1, "magnetic_order": "antiferromagnetic"}, "notes_on_the_results": {"notes": ["The free electrons' plasma energy is 0.66 eV (0.8 across c and 0.2 along c). The plasmon is given for light polarised across c, where the crystal conducts best. That polarisation's ε₁ first rises through zero at 0.34 eV, but with an ε₂ of 2.4 that is too damped to count as a plasmon. With such a loss a zero counts only if its width is under a fifth of its energy, and this one's width is 0.09 eV, which depends on the assumed damping. The lowest zero that is sharp, or has little loss, is the plasmon at 11.91 eV.", "Up to 8 eV, the mean ε₂ of the transitions between bands has local peaks of 4.4 at 0.8 eV, 1.8 at 1.7 eV, 1.7 at 3.0 eV and 5.1 at 4.5 eV. For light polarised across c, the ε₂ of the transitions between bands is already over 1 at 0.3 eV, the lowest energy that is looked at, so no onset is given. But it falls under 1 higher up. Counting only energies below 5 eV, it stays there longest from 2.03 eV, and that stretch ends at 3.55 eV. A clear window, in which it stays under 1 just above the plasmon, is looked for only where the plasmon lies under 5 eV.", "At 633 nm, depending on the polarisation, it reflects 11% across c and 14% along c, a contrast of 3 points.", "Between 0.5 and 5 eV, a small sphere of it in water absorbs with its most prominent peak at 4.81 eV, where its cross-section for each volume is 33 μm² per μm³ and ε is 2.8 + 4.7i for the polarisation that absorbs most. The sphere's plasmon needs ε₁ near −3.5 and a small ε₂.", "Between 0.3 and 8 eV, ε₁ has opposite signs for two polarisations over no range that is 0.05 eV wide, so it isn't hyperbolic.", "The order of its spins splits polarisations that the structure makes alike, so its contrast between polarisations and any hyperbolic range may owe something to that order, and aren't given as values.", "The remaining notes are on the crystal's structure and ground state.", "With an open 4f shell on Yb, the crystal may really have a gap: in our tests r²SCAN left none in NaYbS₂, to which HSE06 gave 2.2 eV."]}, "run_times": {"this_property": ["r²SCAN+rVV10 single point with independent-particle optics (16 atoms, 784 k-points, 136 empty bands, spin-polarised): 1.7 h on 32 vCPUs (AMD EPYC)."]}}